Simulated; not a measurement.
{"material": "amorphous B₀.₈Hf₀.₂O₁.₃₇N₀.₁₅ on monolayer WSe₂", "family": "amorphous insulators on monolayer channels", "design": {"channel": "WSe2", "host": "B", "guest": "Hf", "share": 0.2, "nitrogen": 0.1}, "what": "one periodic stack of amorphous B₀.₈Hf₀.₂O₁.₃₇N₀.₁₅ and monolayer WSe₂, with two interfaces", "formula": "Hf12W12B48H8N10O85Se24", "method": "A stack is periodic, with one perfect trigonal prismatic sheet of 12 formula units between the two faces of a film of the insulator. The film was melted and quenched alone by the learned potential PET-MAD, with every mass set to 25 u, and four hydrogens on each face, which extra anions balance (two H₂O in an oxide). Restraints kept it within 21 Å, the anions apart, and each hydrogen on an anion near its face. That potential, with D3's dispersion, laid the sheet on the film and set the stack's height. Then r²SCAN+rVV10 relaxed its atoms for up to about eight steps at Γ, and r²SCAN at one other k-point lined up the sheet and the film's middle by the potentials at their atoms. The insulator's edges are medians over 6 cells of the glass alone, which PET-MAD quenched and r²SCAN relaxed. They are from PBE0 with 1/ε∞ of exact exchange, in one snapshot of PET-MAD's zero-point and 300 K vibrations. The sheet is cut from the 2H crystal, as r²SCAN+rVV10 relaxes that. Its edges are the free sheet's in HSE06, each moved as spin–orbit coupling moves r²SCAN's. The code is our DFT code, but for the crystal, the spin–orbit shifts and the glass's ε∞, which are VASP's.", "check_against_measurements": {"summary": "This method failed its check, against 20 barriers for holes by photoemission on MoS₂ and WS₂ of one or more layers. A change of insulator was 1.31 eV off (root mean square), where 0.5 was allowed and predicting no change gives 1.28. The values were 1.0 eV off, and the worst, one each of TiO₂ and ZnO, 2.5 eV. Three changes of channel on silica were 0.95 eV off, against 0.57. Six conduction edges by internal photoemission were from 0.4 eV too low to 1.4 eV too high. These figures are from before hydrogen was tethered to the anions in the melt. The channel's gap, which the barrier for electrons subtracts, is unchecked, as are the density, the permittivity and the bonds.", "properties": {}}, "caveats": ["The barriers rest on the dipoles of the film's faces, which the potential and the assumed amount of hydrogen set, and the standard errors leave that out. The potential feels no long-range field, and nothing keeps a film unpolarised. So a stack's barriers are for the film's middle, between faces whose own can differ by 2 eV. An insulator that is grown on a sheet may meet it quite differently, and its screening of the sheet's gap isn't included.", "A stack has a gap if r²SCAN gives it over 0.3 eV at its one k-point. The others are averaged in, and the mean is unsound if they are the majority.", "By our own rule, a cell is partly crystallised if its cations' strongest Bragg peak is over half a perfect crystal's. Glassy ones have 0.15 to 0.4 of it, and some lie between.", "The hybrid's gaps of these glasses can miss those of real films by about 2 eV either way. Silica's is 9.9 eV against a measured 8.9 (Afanas'ev and Stesmans, 2000).", "The quick quench leaves defects in some films, such as molecules of water, or silicon with under four anions."], "this_stack": {"electron_barrier_ev": 2.609, "hole_barrier_ev": 3.623, "r2scan_gap_at_one_k_point_ev": 1.904}, "mean_of_all_stacks": {"electron_barrier_ev": 2.152, "hole_barrier_ev": 4.079, "percent_with_a_gap": 100.0}, "partly_crystallised": false, "strongest_bragg_peak_of_the_cations": 0.157, "closest_pair_across_without_hydrogen": {"atoms": "Se–O", "angstrom": 3.22}, "hydrogens_on_no_anion": 0, "oxygens_with_two_or_more_hydrogens": 1, "quench_ps": 14.1, "structure_from_learned_potential": {"lattice_angstrom": [[11.424, 0.0, 0.0], [-5.712, 9.894, 0.0], [0.0, 0.0, 25.566]], "sites_fractional": [["W", 0.1575, 0.6635, 0.0647], ["Se", 0.8244, 0.3299, 0.0], ["Se", 0.8261, 0.3318, 0.1297], ["W", 0.325, 0.9978, 0.0651], ["Se", 0.9923, 0.6644, 0.9991], ["Se", 0.9919, 0.6647, 0.1296], ["W", 0.1578, 0.1631, 0.064], ["Se", 0.826, 0.8314, 0.9993], ["Se", 0.8256, 0.831, 0.1296], ["W", 0.3254, 0.4983, 0.0641], ["Se", 0.992, 0.164, 0.9989], ["Se", 0.9925, 0.1642, 0.1295], ["W", 0.4931, 0.8309, 0.0649], ["Se", 0.1583, 0.4976, 0.9992], ["Se", 0.1588, 0.4974, 0.1293], ["W", 0.4929, 0.3315, 0.0646], ["Se", 0.1595, 0.9972, 0.9992], ["Se", 0.1583, 0.9979, 0.1297], ["W", 0.6592, 0.6647, 0.0643], ["Se", 0.3258, 0.3309, 0.9994], ["Se", 0.324, 0.3306, 0.1283], ["W", 0.8258, 0.9979, 0.0645], ["Se", 0.4926, 0.6648, 0.9993], ["Se", 0.4921, 0.6633, 0.1294], ["W", 0.6591, 0.1641, 0.0651], ["Se", 0.3252, 0.83, 0.0007], ["Se", 0.3251, 0.8305, 0.1297], ["W", 0.8261, 0.4982, 0.0643], ["Se", 0.4925, 0.164, 0.0005], ["Se", 0.4921, 0.1652, 0.13], ["W", 0.9923, 0.8311, 0.0644], ["Se", 0.6592, 0.4978, 0.9993], ["Se", 0.66, 0.4988, 0.1291], ["W", 0.9922, 0.3307, 0.0643], ["Se", 0.6587, 0.9978, 0.9996], ["Se", 0.6593, 0.9975, 0.13], ["B", 0.5487, 0.5238, 0.5058], ["O", 0.4606, 0.9493, 0.661], ["B", 0.9482, 0.1335, 0.8361], ["Hf", 0.5103, 0.2914, 0.5808], ["B", 0.1654, 0.4727, 0.7787], ["O", 0.2273, 0.5791, 0.6193], ["B", 0.8351, 0.4517, 0.3973], ["O", 0.0753, 0.9326, 0.2885], ["N", 0.1051, 0.0008, 0.4954], ["N", 0.2621, 0.9161, 0.5128], ["B", 0.9059, 0.5179, 0.7244], ["O", 0.0376, 0.8998, 0.8123], ["O", 0.5146, 0.1842, 0.6571], ["O", 0.1556, 0.2078, 0.4021], ["O", 0.7573, 0.2296, 0.4815], ["O", 0.6085, 0.0713, 0.4136], ["O", 0.2676, 0.0297, 0.3439], ["O", 0.3, 0.754, 0.5601], ["N", 0.8388, 0.8555, 0.3031], ["B", 0.6611, 0.0888, 0.4608], ["B", 0.9254, 0.244, 0.612], ["O", 0.4358, 0.7642, 0.708], ["O", 0.5207, 0.1421, 0.7549], ["O", 0.1745, 0.9108, 0.4229], ["B", 0.0564, 0.1994, 0.4343], ["B", 0.9681, 0.3268, 0.3992], ["O", 0.119, 0.1586, 0.5645], ["Hf", 0.4506, 0.458, 0.3059], ["Hf", 0.7178, 0.941, 0.5727], ["O", 0.2101, 0.8292, 0.2994], ["B", 0.1578, 0.4413, 0.6184], ["O", 0.7101, 0.1215, 0.7345], ["O", 0.5254, 0.8875, 0.3498], ["B", 0.6206, 0.1168, 0.7688], ["O", 0.0475, 0.9918, 0.6316], ["O", 0.9191, 0.4186, 0.8789], ["B", 0.4491, 0.362, 0.8416], ["O", 0.074, 0.8727, 0.7014], ["B", 0.3552, 0.4206, 0.6455], ["O", 0.0162, 0.2061, 0.7387], ["O", 0.9638, 0.1455, 0.6301], ["O", 0.4096, 0.8739, 0.4287], ["B", 0.9092, 0.5974, 0.3167], ["O", 0.8644, 0.6558, 0.2824], ["O", 0.3986, 0.3254, 0.6433], ["B", 0.1491, 0.2081, 0.3464], ["O", 0.0354, 0.3079, 0.4396], ["O", 0.3658, 0.1319, 0.4249], ["O", 0.9113, 0.937, 0.7103], ["O", 0.2282, 0.7044, 0.4726], ["O", 0.6453, 0.7391, 0.5902], ["B", 0.9588, 0.3546, 0.8445], ["O", 0.6972, 0.9364, 0.6507], ["B", 0.7096, 0.6851, 0.5586], ["O", 0.3962, 0.9917, 0.8906], ["B", 0.3785, 0.8404, 0.6894], ["O", 0.8933, 0.9727, 0.5647], ["O", 0.7235, 0.3926, 0.432], ["O", 0.0291, 0.5989, 0.3091], ["B", 0.7148, 0.5315, 0.6924], ["N", 0.496, 0.3835, 0.2423], ["B", 0.2014, 0.8983, 0.6921], ["B", 0.4223, 0.0433, 0.6442], ["B", 0.1769, 0.9373, 0.4756], ["B", 0.3692, 0.6777, 0.7505], ["O", 0.4767, 0.4518, 0.4638], ["O", 0.501, 0.2883, 0.8792], ["O", 0.2767, 0.6563, 0.3882], ["O", 0.2213, 0.3971, 0.7619], ["O", 0.0716, 0.6473, 0.5888], ["B", 0.1533, 0.2673, 0.7422], ["B", 0.3315, 0.6532, 0.3403], ["O", 0.2515, 0.3049, 0.3196], ["B", 0.7868, 0.7156, 0.2938], ["O", 0.2258, 0.0966, 0.8528], ["O", 0.0261, 0.6241, 0.7398], ["O", 0.7115, 0.6481, 0.6903], ["O", 0.2559, 0.6508, 0.297], ["N", 0.837, 0.5256, 0.6762], ["O", 0.5196, 0.3818, 0.3573], ["B", 0.1608, 0.6939, 0.3015], ["O", 0.6649, 0.8148, 0.7483], ["O", 0.8718, 0.8453, 0.4683], ["B", 0.1723, 0.1011, 0.5349], ["B", 0.9744, 0.9741, 0.4743], ["B", 0.0134, 0.9386, 0.6791], ["O", 0.7839, 0.0128, 0.3586], ["B", 0.2663, 0.792, 0.5142], ["O", 0.8233, 0.1716, 0.5688], ["O", 0.2698, 0.9872, 0.7883], ["O", 0.0285, 0.375, 0.5991], ["O", 0.5234, 0.4622, 0.5548], ["B", 0.7624, 0.1504, 0.5226], ["O", 0.6991, 0.3566, 0.6054], ["O", 0.7746, 0.6399, 0.8035], ["N", 0.6678, 0.0136, 0.5049], ["O", 0.9375, 0.4277, 0.4036], ["Hf", 0.4313, 0.1131, 0.8332], ["B", 0.7359, 0.7534, 0.4603], ["O", 0.439, 0.2868, 0.7942], ["O", 0.0669, 0.4343, 0.8141], ["O", 0.4415, 0.5491, 0.6607], ["O", 0.83, 0.5331, 0.3599], ["O", 0.84, 0.3952, 0.7474], ["B", 0.3043, 0.7433, 0.428], ["N", 0.2424, 0.8003, 0.7036], ["O", 0.2214, 0.3742, 0.6355], ["B", 0.5858, 0.7471, 0.7903], ["Hf", 0.8579, 0.842, 0.7853], ["O", 0.2971, 0.0226, 0.6707], ["O", 0.6739, 0.7487, 0.4149], ["O", 0.6075, 0.4083, 0.7085], ["O", 0.5457, 0.5016, 0.8418], ["B", 0.5136, 0.9407, 0.394], ["O", 0.0792, 0.1896, 0.8535], ["Hf", 0.7174, 0.3031, 0.684], ["Hf", 0.4091, 0.2362, 0.716], ["N", 0.0155, 0.0971, 0.326], ["O", 0.8887, 0.2135, 0.8426], ["O", 0.3081, 0.1344, 0.5467], ["B", 0.9054, 0.1142, 0.3464], ["N", 0.664, 0.6615, 0.5038], ["O", 0.224, 0.2063, 0.7275], ["Hf", 0.8724, 0.5397, 0.5877], ["B", 0.169, 0.9876, 0.8159], ["O", 0.4489, 0.6728, 0.7892], ["B", 0.1596, 0.675, 0.733], ["B", 0.7294, 0.3549, 0.4886], ["Hf", 0.5106, 0.321, 0.4274], ["Hf", 0.6003, 0.7274, 0.6712], ["B", 0.2714, 0.0262, 0.3968], ["O", 0.4356, 0.6288, 0.3343], ["Hf", 0.8516, 0.0878, 0.7001], ["B", 0.1797, 0.9287, 0.3105], ["B", 0.658, 0.6111, 0.8273], ["B", 0.3293, 0.0224, 0.549], ["O", 0.8688, 0.0076, 0.817], ["O", 0.5883, 0.2915, 0.5051], ["B", 0.0088, 0.0678, 0.5975], ["O", 0.6485, 0.6425, 0.303], ["O", 0.8058, 0.6659, 0.5794], ["N", 0.2274, 0.608, 0.7548], ["B", 0.1947, 0.6585, 0.5894], ["O", 0.4266, 0.0475, 0.5852], ["O", 0.9347, 0.2486, 0.3554], ["O", 0.6171, 0.0915, 0.8222], ["O", 0.8449, 0.2424, 0.6561], ["B", 0.9767, 0.9631, 0.3058], ["O", 0.6569, 0.7401, 0.833], ["O", 0.3165, 0.3331, 0.8601], ["B", 0.2069, 0.2094, 0.8554], ["Hf", 0.659, 0.8131, 0.3458], ["O", 0.964, 0.0843, 0.4599], ["O", 0.3142, 0.4816, 0.242], ["O", 0.8313, 0.4548, 0.5176], ["H", 0.465, 0.3828, 0.2054], ["H", 0.5565, 0.3426, 0.2434], ["H", 0.2353, 0.3939, 0.2486], ["H", 0.2885, 0.5468, 0.2545], ["H", 0.483, 0.2911, 0.9159], ["H", 0.7044, 0.1114, 0.8374], ["H", 0.3516, 0.9273, 0.9181], ["H", 0.8506, 0.3586, 0.903]]}, "structure_after_r2scan": {"lattice_angstrom": [[11.424, 0.0, 0.0], [-5.712, 9.894, 0.0], [0.0, 0.0, 25.566]], "sites_fractional": [["W", 0.1002, 0.624, 0.0553], ["Se", 0.7665, 0.2899, 0.9905], ["Se", 0.7679, 0.291, 0.1208], ["W", 0.2667, 0.9574, 0.056], ["Se", 0.9341, 0.6245, 0.9899], ["Se", 0.9344, 0.6242, 0.1212], ["W", 0.1003, 0.1236, 0.0557], ["Se", 0.7675, 0.7912, 0.9902], ["Se", 0.7676, 0.7914, 0.1212], ["W", 0.2678, 0.4582, 0.0556], ["Se", 0.9343, 0.1239, 0.99], ["Se", 0.934, 0.1243, 0.1209], ["W", 0.4341, 0.7907, 0.0554], ["Se", 0.1014, 0.4577, 0.99], ["Se", 0.1005, 0.4576, 0.1208], ["W", 0.4342, 0.2911, 0.0564], ["Se", 0.1005, 0.9572, 0.9903], ["Se", 0.1, 0.9571, 0.1213], ["W", 0.6004, 0.6255, 0.0558], ["Se", 0.2675, 0.2905, 0.9908], ["Se", 0.2666, 0.291, 0.121], ["W", 0.7675, 0.9578, 0.0555], ["Se", 0.4339, 0.6243, 0.9899], ["Se", 0.4339, 0.6247, 0.1212], ["W", 0.6002, 0.1235, 0.0558], ["Se", 0.2672, 0.7912, 0.9903], ["Se", 0.267, 0.7902, 0.1209], ["W", 0.7686, 0.4583, 0.0556], ["Se", 0.4332, 0.1237, 0.991], ["Se", 0.4339, 0.1238, 0.1215], ["W", 0.9339, 0.7904, 0.0557], ["Se", 0.6011, 0.4591, 0.9915], ["Se", 0.6025, 0.4594, 0.1209], ["W", 0.9346, 0.2908, 0.0553], ["Se", 0.6007, 0.9576, 0.9901], ["Se", 0.6006, 0.957, 0.121], ["B", 0.5473, 0.5316, 0.5079], ["O", 0.4776, 0.9656, 0.6611], ["B", 0.9988, 0.162, 0.8423], ["Hf", 0.5141, 0.305, 0.5837], ["B", 0.1927, 0.5094, 0.7887], ["O", 0.2267, 0.5932, 0.6274], ["B", 0.8361, 0.454, 0.397], ["O", 0.0673, 0.8988, 0.298], ["N", 0.1123, 0.0022, 0.5007], ["N", 0.2799, 0.9298, 0.5175], ["B", 0.9274, 0.5243, 0.7244], ["O", 0.1004, 0.9406, 0.7958], ["O", 0.5049, 0.1898, 0.6642], ["O", 0.1467, 0.1989, 0.403], ["O", 0.7546, 0.2335, 0.4836], ["O", 0.6168, 0.0682, 0.4147], ["O", 0.2653, 0.0332, 0.349], ["O", 0.3157, 0.7719, 0.5687], ["N", 0.8337, 0.8395, 0.3027], ["B", 0.6646, 0.0903, 0.4629], ["B", 0.9239, 0.2514, 0.6155], ["O", 0.4643, 0.7951, 0.716], ["O", 0.5995, 0.1872, 0.7567], ["O", 0.1848, 0.916, 0.4286], ["B", 0.0451, 0.1868, 0.4346], ["B", 0.9547, 0.3082, 0.3938], ["O", 0.1271, 0.1732, 0.5634], ["Hf", 0.4429, 0.4444, 0.3058], ["Hf", 0.7214, 0.9455, 0.5748], ["O", 0.2196, 0.8214, 0.3188], ["B", 0.158, 0.4558, 0.6246], ["O", 0.751, 0.1014, 0.7554], ["O", 0.5266, 0.8745, 0.3542], ["B", 0.6878, 0.1541, 0.7802], ["O", 0.0535, 0.0027, 0.6284], ["O", 0.9069, 0.422, 0.8726], ["B", 0.502, 0.3955, 0.8459], ["O", 0.0759, 0.8613, 0.6903], ["B", 0.3625, 0.4398, 0.6489], ["O", 0.035, 0.2332, 0.7394], ["O", 0.9741, 0.1609, 0.63], ["O", 0.4132, 0.878, 0.4312], ["B", 0.9064, 0.5963, 0.3162], ["O", 0.845, 0.6319, 0.2795], ["O", 0.4066, 0.3453, 0.6464], ["B", 0.1452, 0.1917, 0.3473], ["O", 0.0127, 0.2883, 0.4371], ["O", 0.3727, 0.1403, 0.4288], ["O", 0.9418, 0.9564, 0.7117], ["O", 0.244, 0.7132, 0.4815], ["O", 0.6545, 0.7451, 0.5947], ["B", 0.9812, 0.3747, 0.8485], ["O", 0.7143, 0.9451, 0.6538], ["B", 0.7132, 0.6877, 0.5615], ["O", 0.4018, 0.9785, 0.8601], ["B", 0.4002, 0.8609, 0.6928], ["O", 0.8987, 0.9872, 0.564], ["O", 0.729, 0.4009, 0.434], ["O", 0.0257, 0.5992, 0.3062], ["B", 0.7382, 0.5498, 0.6927], ["N", 0.4754, 0.3613, 0.2406], ["B", 0.2063, 0.8922, 0.6811], ["B", 0.4286, 0.0512, 0.6418], ["B", 0.189, 0.9439, 0.4809], ["B", 0.4022, 0.7125, 0.7599], ["O", 0.4779, 0.46, 0.4653], ["O", 0.5446, 0.3068, 0.8804], ["O", 0.2821, 0.6507, 0.398], ["O", 0.236, 0.4293, 0.7664], ["O", 0.0815, 0.6639, 0.5886], ["B", 0.17, 0.3009, 0.746], ["B", 0.3283, 0.639, 0.3492], ["O", 0.2488, 0.2887, 0.3211], ["B", 0.7754, 0.6997, 0.2913], ["O", 0.275, 0.1315, 0.8434], ["O", 0.0489, 0.627, 0.7403], ["O", 0.7358, 0.6667, 0.6905], ["O", 0.2478, 0.6342, 0.3072], ["N", 0.8544, 0.5346, 0.6779], ["O", 0.5236, 0.3837, 0.3589], ["B", 0.1602, 0.6857, 0.3107], ["O", 0.7006, 0.8288, 0.7521], ["O", 0.8813, 0.8377, 0.4731], ["B", 0.1804, 0.1096, 0.5372], ["B", 0.9797, 0.9688, 0.4788], ["B", 0.0251, 0.9421, 0.6745], ["O", 0.7837, 0.9981, 0.3598], ["B", 0.2834, 0.8062, 0.5211], ["O", 0.826, 0.1847, 0.5716], ["O", 0.3337, 0.0764, 0.7652], ["O", 0.0245, 0.3899, 0.608], ["O", 0.5189, 0.4707, 0.5571], ["B", 0.763, 0.1575, 0.5255], ["O", 0.7009, 0.3664, 0.6096], ["O", 0.8272, 0.6773, 0.8111], ["N", 0.6723, 0.02, 0.5081], ["O", 0.9238, 0.4093, 0.3951], ["Hf", 0.4828, 0.1525, 0.8272], ["B", 0.7446, 0.7511, 0.4631], ["O", 0.4932, 0.3318, 0.7955], ["O", 0.0988, 0.4715, 0.8264], ["O", 0.4498, 0.5665, 0.6671], ["O", 0.8418, 0.5503, 0.3642], ["O", 0.8593, 0.4005, 0.7469], ["B", 0.312, 0.7458, 0.4347], ["N", 0.2611, 0.8141, 0.7048], ["O", 0.2277, 0.3916, 0.638], ["B", 0.6237, 0.7699, 0.7956], ["Hf", 0.9041, 0.8731, 0.7877], ["O", 0.2879, 0.0013, 0.651], ["O", 0.6875, 0.7423, 0.4161], ["O", 0.6255, 0.4306, 0.7088], ["O", 0.6025, 0.5323, 0.8511], ["B", 0.5187, 0.9366, 0.3966], ["O", 0.1335, 0.2296, 0.8555], ["Hf", 0.7202, 0.3122, 0.6868], ["Hf", 0.4269, 0.2695, 0.7207], ["N", 0.0145, 0.0776, 0.3264], ["O", 0.9335, 0.2359, 0.8493], ["O", 0.3175, 0.1466, 0.5495], ["B", 0.904, 0.0969, 0.3448], ["N", 0.6653, 0.6674, 0.5073], ["O", 0.2486, 0.2457, 0.7343], ["Hf", 0.8829, 0.5456, 0.5888], ["B", 0.2253, 0.0438, 0.7986], ["O", 0.4859, 0.702, 0.7957], ["B", 0.1852, 0.6948, 0.7375], ["B", 0.7334, 0.361, 0.4905], ["Hf", 0.5161, 0.3311, 0.4299], ["Hf", 0.6178, 0.7414, 0.676], ["B", 0.2774, 0.0323, 0.4018], ["O", 0.428, 0.6095, 0.3415], ["Hf", 0.8721, 0.0975, 0.7021], ["B", 0.1803, 0.917, 0.3215], ["B", 0.7091, 0.6458, 0.8348], ["B", 0.349, 0.0415, 0.5508], ["O", 0.9261, 0.0315, 0.8267], ["O", 0.5945, 0.3072, 0.5082], ["B", 0.016, 0.0824, 0.596], ["O", 0.6362, 0.6326, 0.2987], ["O", 0.8091, 0.6652, 0.5809], ["N", 0.2611, 0.6479, 0.7674], ["B", 0.2042, 0.6762, 0.5953], ["O", 0.458, 0.078, 0.5836], ["O", 0.9326, 0.2323, 0.3501], ["O", 0.6774, 0.1579, 0.8351], ["O", 0.8365, 0.2367, 0.6606], ["B", 0.9734, 0.9416, 0.309], ["O", 0.6978, 0.7682, 0.8381], ["O", 0.3694, 0.3655, 0.8636], ["B", 0.2589, 0.2445, 0.8545], ["Hf", 0.658, 0.7991, 0.3476], ["O", 0.9624, 0.0733, 0.4625], ["O", 0.3001, 0.4723, 0.2461], ["O", 0.8387, 0.4577, 0.52], ["H", 0.4164, 0.3326, 0.2083], ["H", 0.5363, 0.3206, 0.239], ["H", 0.2215, 0.3835, 0.2512], ["H", 0.2734, 0.5349, 0.261], ["H", 0.5344, 0.3117, 0.9178], ["H", 0.7481, 0.1515, 0.8547], ["H", 0.3293, 0.9016, 0.8772], ["H", 0.8299, 0.3557, 0.8917]]}, "definitions": "The barrier for holes is the channel's valence edge less the insulator's, and that for electrons is the insulator's conduction edge less the channel's. By our own rule, the glass's valence edge passes over one filled level for every 20 anions, which in oxides usually puts it 0.2 to 0.7 eV under the highest, and with nitrogen can put it further. Its conduction edge passes over up to as many empty levels that are spread over fewer than ten atoms.", "run_times": ["r²SCAN and HSE06 on the channel in our DFT code, 2 runs (3 to 12 atoms): 24 to 45 s each on 16 vCPUs (AMD EPYC, Intel Xeon).", "melt, quench and vibrations of the glass with PET-MAD, 6 runs (126 atoms): 2,631 to 3,437 s each on 4 vCPUs (AMD EPYC).", "r²SCAN relaxation of the glass in our DFT code, 6 runs (126 atoms): 269 to 983 s each on 16 vCPUs (AMD EPYC, Intel Xeon).", "levels of the glass in our DFT code, once with HSE06 and twice with dielectric-dependent PBE0, 6 runs (126 atoms): 377 to 813 s each on 16 vCPUs (AMD EPYC, Intel Xeon).", "melt and quench of the film with PET-MAD, 16 runs (163 atoms): 1,675 to 3,183 s each on 4 vCPUs (AMD EPYC, Intel Xeon).", "relaxation of the sheet on the film with PET-MAD and D3, 16 runs (199 atoms): 659 to 969 s each on 4 vCPUs (AMD EPYC).", "r²SCAN+rVV10 relaxation of the stack in our DFT code, 15 runs (199 atoms): 101 to 188 s each on 16 vCPUs (AMD EPYC).", "r²SCAN+rVV10 relaxation of the stack in our DFT code, with no result as it stopped with an error, 2 runs: 272 to 285 s each on 16 vCPUs (AMD EPYC)."]}